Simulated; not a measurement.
{"formula": "AgCrTe4", "space_group": "P2/m", "property": "orbital make-up of the electronic states", "method": {"name": "r²SCAN+rVV10, with Löwdin's projections of the states", "program": "our DFT code", "known_error": "In our tests on 61 crystals, our DFT code and VASP agreed within 0.05 eV on a centre and 1 point on a share nine times in ten, but another choice of orbitals often changes a share by 10 to 60% of itself, and typically moves a centre by 0.1 eV, or by 0.3 for an early metal's d and 0.7 for a metal's p."}, "notes": ["Our DFT code projects the states on free atoms' orbitals, made orthogonal by Löwdin's method, and our own script averages over energy, so counts and shares are approximate.", "A shell's centre is the mean energy of the middle 80% of its filled states, over all its element's atoms, and its marks are the means around their 10% and 90% points. Its count includes its share of the bonds, so a formally empty shell has one too.", "Energies are from the Fermi level, and states are counted down to −12 eV, or −17 for Cr 3d, Te 5s and Te 5p. A shell may have gaps between its marks, so its centre is a mean and needn't be a level. Weight in a distant band can pull a mark far out, and the centre too.", "Densities of states are of both spins, and are converged to about 5%, except beside narrow peaks and in dips. Those at the Fermi level are averaged over about 0.1 eV, so beside a steep edge they take in its tail.", "The rest of the states lies in shells that aren't named, such as most elements' outer s, or in no orbital, as between the atoms. Most metals' empty p shells aren't projected on, so their neighbours' counts and shares take in part of that weight.", "These states are calculated without spin–orbit coupling, which would split Te 5p.", "The remaining notes are on the crystal's structure and ground state.", "r²SCAN+rVV10 can give a metal moments that are too large, or that the real one lacks, and can choose the wrong order."], "values": {"filled_shells": {"Ag 4d": {"electrons_per_atom": 9.7, "centre_eV": -5.24, "lower_mark_eV": -6.0, "upper_mark_eV": -3.9}, "Cr 3d": {"electrons_per_atom": 4.9, "centre_eV": -2.35, "lower_mark_eV": -4.3, "upper_mark_eV": -1.3}, "Te 5s": {"electrons_per_atom": 1.9, "centre_eV": -11.45, "lower_mark_eV": -12.7, "upper_mark_eV": -7.7}, "Te 5p": {"electrons_per_atom": 4.3, "centre_eV": -2.99, "lower_mark_eV": -5.5, "upper_mark_eV": -1.0}}, "states_at_the_fermi_level_per_eV_per_atom": 0.29, "mean_states_per_eV_per_atom_in_ranges_from_the_fermi_level": {"−1.5 to 0 eV": 0.49, "−0.3 to 0 eV": 0.18, "0 to 0.3 eV": 0.41, "0 to 1.5 eV": 0.52}, "shares_at_the_fermi_level_percent": {"Te 5p": 75, "Cr 3d": 12, "Ag 4d": 7, "Te 5s": 2, "the rest": 4}, "states_at_the_fermi_level_per_eV_per_atom_of_its_element": {"Ag 4d": 0.13, "Cr 3d": 0.21, "Te 5s": 0.011, "Te 5p": 0.33}}, "structure": {"cell": {"a": 5.479, "b": 4.084, "c": 7.403, "beta": 91.35}, "sites": [["Ag", "1a", 0, 0, 0], ["Cr", "1f", 0, 0.5, 0.5], ["Te", "2m", 0.2933, 0, 0.3797], ["Te", "2n", 0.2275, 0.5, 0.8284]], "relaxed_in": "r²SCAN+rVV10", "starting_structure": "a calculated one, made by putting other elements into a structure from the Materials Project or the Crystallography Open Database and relaxing it with the learned potential PET-OMat"}, "ground_state": {"method": "r²SCAN+rVV10", "program": "our DFT code", "energy_above_hull_meV_per_atom": 32, "magnetic_order": "antiferromagnetic"}, "notes_on_the_results": {"notes": ["Within 1.5 eV of the Fermi level the density of states, per eV and atom and averaged over about 0.1 eV, is highest (0.94) at −1.40 eV. Within 1.5 eV of the Fermi level it is lowest (0.17) at −0.20 eV."]}, "run_times": {"this_property": ["Our DFT code, r²SCAN+rVV10 single point with density of states (12 atoms, 144 k-points, 1,024-point k-mesh for the density of states, spin-polarised): 2.4 min on 16 vCPUs (AMD EPYC)."]}}